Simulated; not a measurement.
{"formula": "CuAlS2", "space_group": "P-4m2", "property": "point defect", "of": {"defect": "Al on S's site"}, "method": {"name": "HSE06 supercell at one k-point, with the atoms held where r²SCAN left them after a search in PBEsol, and corrected for its size", "program": "VASP 6.6.1, with our DFT code for the band gap and the permittivities, and pydefect 0.10.1 for the correction"}, "notes": ["Charges from +3 to −3 were calculated, in a supercell of 48 atoms whose images lie 9.9 Å apart. There, at one mean-value k-point, away from Γ, VASP relaxed 23 defect structures with PBEsol, and then, with r²SCAN, the best at each charge that the defect held. A relaxation stops, often at its first step in the second functional, once it is predicted to gain under 4 meV more in the first or 8 meV in the second, and that gain is counted. One that runs out of steps may have up to 50 meV left. The size correction (after Kumagai and Oba) uses a static permittivity of 7.7 to 8.2 by axis.", "Only the nearest neighbours are listed, so longer bonds may be left out.", "The remaining notes are on the crystal's structure and ground state.", "r²SCAN puts Cu's and Ag's filled d levels too high, so such a compound's gap is typically 0.6 to 1.1 eV too narrow, and can close."], "caution": "Some of these results are doubtful; see the notes after them.", "structure": {"cell": {"a": 3.709, "c": 5.326}, "sites": [["Cu", "1a", 0, 0, 0], ["Al", "1c", 0.5, 0.5, 0.5], ["S", "2g", 0, 0.5, 0.2529]], "relaxed_in": "r²SCAN", "starting_structure": "a calculated one from the Open Quantum Materials Database"}, "values": {"host_band_gap_eV": 2.76, "stable_charges": [1, 0, -1], "transition_levels": [{"charges": "+1/0", "above_valence_band_eV": 1.03, "below_conduction_band_eV": 1.72}, {"charges": "0/-1", "above_valence_band_eV": 1.58, "below_conduction_band_eV": 1.17}]}, "ground_state": {"method": "r²SCAN", "program": "our DFT code", "energy_above_hull_meV_per_atom": 13, "magnetic_order": "none"}, "notes_on_the_results": {"notes": ["VASP then ran HSE06 on four of the defect's structures and on the perfect cell, with the atoms held. Those are the states that were stable in r²SCAN or might become so, and the hybrid hasn't tested any other charge. The valence-band top is the perfect cell's highest level, moved by r²SCAN's step from its k-point to the true top, and the gap of 2.8 eV is HSE06's by our DFT code.", "As the Fermi level rises through the gap, the defect's charge goes from +1 to 0, then −1. (+1/0) lies 1.03 eV above the valence-band top and 1.72 eV below the conduction-band bottom. (0/−1) lies 1.58 eV above the valence-band top and 1.17 eV below the conduction-band bottom.", "Counting from the valence-band top, the study from r²SCAN's energies, in the same gap, has (+1/0) at 1.13 eV; (0/−1) at 1.64 eV.", "At a charge of −1, it has 2 Cu at 2.37 Å and 2 Al at 2.47 Å, where S had 2 Al at 2.27 Å and 2 Cu at 2.29 Å, and 2 Cu atoms have moved 0.9 to 1.1 Å off their sites. At a charge of 0, with one unpaired electron and 53% of the atoms' spin on one Al and two Cu, it has 2 Al at 2.49 Å and 2 Cu at 2.51 Å, where S had 2 Al at 2.27 Å and 2 Cu at 2.29 Å, and lies 0.3 Å off the site. At a charge of +1, it has 2 Al at 2.53 Å and 2 Cu at 2.56 Å, where S had 2 Al at 2.27 Å and 2 Cu at 2.29 Å.", "HSE06 often makes so wide a gap too narrow, by a few tenths of an eV or, in the widest, by over 2 eV, so levels may lie further from one edge or both than is given, and one just inside the true gap may be missed.", "The remaining notes are on the crystal's structure and ground state.", "The crystal lies 13 meV per atom above another structure of this formula, a measured one (COD 9009930) in space group I-42d."], "on_the_method": {"known_error": "This sort of defect wasn't checked systematically, but donors' levels deeper than 0.1 eV were 0.3 eV from measured ones on average, and anion vacancies' 0.5 eV."}}, "run_times": {"this_property": ["Our DFT code, r²SCAN single point (4 atoms, 108 k-points): 5 s on 4 vCPUs (AMD EPYC).", "Our DFT code, HSE06 single point with band energies (4 atoms, 108 k-points, bands at 1 k-point): 11 s on 16 vCPUs (AMD EPYC).", "Our DFT code, r²SCAN single point with band energies (4 atoms, 256 k-points, bands at 4 k-points): 6 s on 4 vCPUs (AMD EPYC).", "Our DFT code, r²SCAN DFPT Γ-point phonons, permittivity and Born charges with their ground state (4 atoms, 192 k-points, further k-points of its own for the field's response): 41 s on 4 vCPUs (AMD EPYC).", "pydefect, finite-size charge corrections, 34 runs: 2 to 3 s each on 4 vCPUs, summing to 75 s.", "Its runs, timed or not, include those on the perfect crystal, and the semilocal search for the defect's structures."]}}